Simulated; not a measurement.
{"formula": "CaY2F8", "space_group": "Fmm2", "property": "lattice thermal conductivity", "of": {"temperature_K": 300}, "method": {"name": "harmonic phonons by finite displacements in r²SCAN", "program": "Our DFT code for the forces and phonopy 4.13 for the interpolation, with our own scripts for the force constants and sums", "known_error": "In our tests of r²SCAN, 11 of 136 crystals with a measured structure had an imaginary mode, and in 7 crystals whose lowest mode was at 20i to 73i cm⁻¹, VASP's lay within 9 cm⁻¹ of it."}, "notes": ["Wavevectors q are in the reciprocal axes of the conventional cell.", "The remaining notes are on the crystal's structure and ground state.", "The gap of a halide in r²SCAN is typically 25 to 35% too narrow, by our tests."], "caution": "Some of these results are doubtful; see the notes after them.", "structure": {"cell": {"a": 7.135, "b": 10.721, "c": 8.369}, "sites": [["Ca", "4a", 0, 0, 0], ["Y", "8c", 0, 0.1791, 0.4068], ["F", "4a", 0, 0, 0.2593], ["F", "4a", 0, 0, 0.5527], ["F", "8c", 0, 0.2281, 0.1462], ["F", "16e", 0.1922, 0.1404, 0.8957]], "relaxed_in": "r²SCAN", "starting_structure": "a calculated one from the Alexandria database"}, "values": {"conductivity_W_per_m_K": null}, "ground_state": {"method": "r²SCAN", "program": "our DFT code", "energy_above_hull_meV_per_atom": 52, "magnetic_order": "none"}, "notes_on_the_results": {"notes": ["No conductivity was calculated, since the Boltzmann equation needs every phonon to be real.", "There are imaginary modes at 2 of the 5 wavevectors that were calculated. The lowest calculated mode is 48i cm⁻¹ at the zone-boundary point q = (0, 0, 1). It has 89% of its kinetic energy on F and 10% on Ca. F moves furthest. So the crystal would distort at 0 K, unless zero-point motion prevents it. Heat can make such a structure stable, which harmonic phonons can't show."]}, "run_times": {"this_property": ["Our DFT code, r²SCAN single point, 21 runs (11 atoms, 128 k-points): 10 to 20 s each on 4 vCPUs (AMD EPYC), summing to 5.7 min.", "Our DFT code, r²SCAN single point, 64 runs (22 atoms): from 8 s to 16 s (both of those: 64 k-points) on 16 vCPUs (AMD EPYC), summing to 13 min.", "Our DFT code, r²SCAN DFPT permittivity and Born charges with their ground state (11 atoms, 75 k-points, further k-points of its own for the field's response): 7 s on 16 vCPUs (AMD EPYC).", "phonopy, phonon spectrum and thermal properties from given force constants (11 atoms): 4 s on 4 vCPUs (AMD EPYC).", "phonopy, phonon density of states from given force constants (11 atoms): 2 s on 4 vCPUs (AMD EPYC).", "Together these used 4.0 vCPU-hours."]}}